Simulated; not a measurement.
{"material": "amorphous SiO₂/largely crystalline HfO₂ with an oxide layer of 75% Tm and 25% C", "family": "dipole layers between amorphous silica and largely crystalline hafnia", "design": {"dopant": "Tm", "codopant": "C", "share": 25}, "added_cations_1e14_per_cm2": {"C": 1.81, "Tm": 5.44}, "method": "Learned potentials made this structure. NEP89 quenched the two films, and PET-MAD relaxed them, and then, with every mass set to 25 u, melted the middle of the stack at 5000 K, held it at 3200 K for 4.5 ps, cooled it to 1400 K in 9 ps and then to 100 K, and relaxed it. r²SCAN in our DFT code at 500 eV (PAW, Γ point, dipole correction) then relaxed it for up to 12 steps, towards 0.12 eV/Å. Atoms tagged 0 stayed where the potentials put them, and those tagged 2 moved as one body. The undoped stacks' and crystalline oxides' values were calculated beforehand in our DFT code, with the same PAW files. A threshold shift is the vacuum step of a blank, which is the same stack with a layer of HfO₂, less this stack's. The learned potential is poor for open 4f shells, so it melted Lu in place of Tm, and only the DFT relaxation tells the two apart. There Tm is trivalent, with its 4f electrons held in the core, so their levels are left out of the gap. In trials with C alone, no chain of bonds joined the silica to the hafnia in 12 of 16 cells. The shift of such a cell is that of two separate faces with the oxide between them, and not of a bonded gate stack. About half of the carbon was free CO₂.", "check_against_measurements": "This method missed its check: for six elements, differences between mean shifts were 0.32 V off, where 0.25 was allowed and predicting no change gives 0.44. That supports a large change's direction, and not its size. The other quantities are unchecked. No measured shift was compared for C. No measured shift was compared for Tm.", "limits": "There is no silicon channel, gate metal or fixed charge, and the layer was put at the interface by hand. The potentials have no explicit long-range electrostatics. PET-MAD's energies favour large dipoles more than r²SCAN's do, so it probably exaggerates differences between layers. The slab's free faces can set its gap. The melt's height is fixed by an assumed volume for each oxide, which the added thickness mostly repeats.", "note": "This is one small glass. Its step scatters from glass to glass by 0.6 to 1.2 V, depending on the layer, so only the mean of many is a prediction. A state's shares are as our DFT code divides it among the atoms, and another division would give other shares.", "caution": "Some of these results are doubtful; see the notes after them.", "zero_of_the_shifts": "The blank only adds HfO₂ to HfO₂, which should shift nothing, yet its vacuum step lies 0.26 ± 0.05 V from that of the stack with no layer, for an unknown cause. So the zero of these shifts is unsure by about that much, and those from the blank were mostly more negative than the measured ones.", "threshold_shift_of_all_cells_V": {"mean": -0.318, "standard_error": 0.092, "cells": 124, "mean_from_the_stack_with_no_layer": -0.047}, "r2SCAN": {"vacuum_step_hafnia_less_silica_eV": 1.296, "slab_gap_eV": 1.92, "highest_filled_state_shares": {"O": 0.95, "Si": 0.0, "Hf": 0.04, "Tm": 0.01, "C": 0.0}, "lowest_empty_state_shares": {"O": 0.55, "Si": 0.45, "Hf": 0.0, "Tm": 0.0, "C": 0.0}, "threshold_shift_V": -3.137, "largest_force_left_eV_per_angstrom": 0.196, "dopants": {"C": {"effective_coordination_number": 2.39, "oxygen_bond_angstrom": 1.217, "share_of_its_oxygens_on_Si": 0.2, "share_of_its_oxygens_on_Hf": 0.0}, "Tm": {"effective_coordination_number": 5.76, "oxygen_bond_angstrom": 2.245, "share_of_its_oxygens_on_Si": 0.21, "share_of_its_oxygens_on_Hf": 0.79}}, "Si_O_Si_bridges": 42, "oxygens_on_one_Si": 11, "O_O_bonds": 0}, "structure_from_the_learned_potentials": {"cell_angstrom": [10.5, 10.5, 30.0], "elements": "O Si O Si O O Si Si O Si O Si O O O O Si O O O O Si Si O O O Si O O O O O Si O O O O Si O O O O Si O O Si Si Si O O O Si O O Si O O O O O O Si Si O O O O O Si Si Si Si O Hf O O Hf O O O Hf Hf O O O Hf O Hf O Hf O O Hf O O O O Hf O O O O O Hf Hf O O Hf Hf O O Hf Hf O Hf O O Hf O O O O O O O O Hf O Hf O Hf O O O O O O Hf O O O Hf Hf Hf Tm O O Tm O Tm O C O Tm O O O O O O O C Tm O Tm", "tags": "001110000111110001010111100110010101011101101011111100110110000000000011112222222112121111212222121111112121222222222121111222211122121211112111111111111111111111111", "positions_angstrom": [[10.264, 2.8, 5.639], [2.263, 7.018, 7.184], [2.015, 4.121, 13.318], [7.603, 0.486, 12.294], [3.724, 7.097, 11.244], [3.798, 2.827, 8.429], [10.419, 5.594, 7.679], [8.931, 3.667, 6.148], [3.517, 6.931, 6.181], [4.852, 8.027, 11.974], [4.745, 1.271, 10.357], [3.865, 2.483, 9.953], [0.553, 3.048, 11.484], [6.304, 7.272, 12.016], [2.628, 7.058, 8.764], [5.298, 7.05, 8.005], [6.586, 6.3, 8.597], [7.954, 9.577, 13.007], [7.691, 7.498, 8.662], [8.706, 6.679, 10.853], [1.378, 5.684, 7.001], [8.19, 9.528, 14.65], [6.232, 1.124, 14.727], [9.147, 2.252, 10.009], [0.467, 0.427, 11.003], [4.754, 1.205, 6.487], [3.985, 2.627, 6.824], [7.146, 0.283, 10.735], [9.547, 1.097, 19.511], [5.816, 10.239, 8.458], [1.142, 0.468, 6.27], [1.936, 1.093, 15.826], [9.658, 3.0, 8.709], [5.004, 9.268, 10.899], [2.437, 2.69, 6.276], [6.32, 2.626, 15.257], [10.167, 6.987, 8.456], [7.235, 6.165, 11.342], [3.082, 3.313, 10.989], [6.327, 1.134, 13.071], [7.506, 3.908, 5.362], [1.42, 8.306, 10.723], [5.722, 10.432, 10.077], [3.308, 9.922, 7.58], [7.962, 1.957, 17.718], [5.055, 7.336, 6.417], [0.522, 9.547, 10.134], [9.056, 7.538, 9.518], [6.416, 5.619, 10.046], [8.944, 1.435, 12.377], [9.498, 9.007, 9.989], [1.772, 4.115, 11.768], [1.452, 8.335, 6.676], [1.031, 9.946, 8.676], [2.353, 6.974, 10.392], [10.31, 2.592, 17.092], [5.306, 8.948, 6.194], [1.706, 5.53, 10.904], [6.522, 5.187, 14.206], [5.923, 6.235, 5.552], [10.247, 4.506, 8.862], [1.723, 9.815, 7.254], [6.281, 4.722, 6.123], [6.855, 5.044, 7.612], [4.933, 3.802, 6.195], [8.547, 2.899, 7.531], [9.44, 5.187, 6.458], [0.447, 2.175, 8.124], [0.943, 2.064, 6.555], [4.836, 10.209, 7.152], [9.475, 1.394, 17.92], [10.072, 1.781, 11.265], [9.743, 9.353, 14.92], [2.349, 1.361, 20.425], [0.675, 6.44, 24.575], [0.67, 8.881, 24.636], [9.425, 2.493, 24.214], [2.421, 6.489, 22.616], [4.171, 6.438, 24.573], [2.422, 1.241, 22.632], [2.421, 7.735, 24.205], [2.548, 6.745, 17.096], [7.089, 8.518, 15.285], [9.422, 9.214, 22.823], [4.094, 10.435, 20.985], [5.924, 2.493, 24.214], [5.31, 0.386, 18.697], [5.905, 1.059, 20.482], [9.971, 10.438, 17.408], [2.241, 6.721, 20.479], [5.919, 6.493, 22.615], [4.243, 2.452, 20.653], [0.674, 5.076, 23.098], [2.422, 3.959, 22.817], [7.673, 8.881, 24.638], [0.673, 3.638, 24.633], [7.272, 2.569, 20.4], [9.422, 7.737, 24.206], [4.49, 8.417, 13.478], [4.595, 7.834, 20.296], [4.338, 6.499, 16.048], [7.502, 4.513, 16.91], [0.841, 2.726, 20.591], [9.556, 6.265, 20.256], [4.172, 10.328, 23.114], [0.354, 7.806, 20.629], [9.425, 6.489, 22.619], [0.815, 9.966, 16.02], [7.674, 10.329, 23.116], [5.924, 3.964, 22.819], [7.674, 1.196, 24.591], [2.423, 2.491, 24.214], [0.672, 10.328, 23.115], [9.426, 3.959, 22.815], [7.676, 5.075, 23.096], [0.676, 1.194, 24.591], [4.17, 8.88, 24.634], [9.41, 2.545, 20.864], [4.174, 1.194, 24.59], [9.264, 3.984, 19.429], [2.682, 5.457, 18.869], [7.701, 5.264, 20.992], [2.651, 2.824, 18.641], [5.924, 9.218, 22.827], [7.676, 3.638, 24.629], [5.923, 1.245, 22.632], [5.922, 7.736, 24.205], [2.56, 0.261, 18.72], [5.103, 8.471, 15.428], [7.568, 10.397, 21.03], [4.172, 5.075, 23.098], [2.421, 9.214, 22.823], [8.001, 7.709, 20.086], [9.423, 1.24, 22.633], [5.101, 0.174, 15.356], [7.671, 6.441, 24.569], [2.415, 7.928, 18.836], [4.109, 4.052, 19.462], [0.797, 5.297, 20.966], [0.812, 0.002, 21.07], [4.172, 3.636, 24.63], [7.26, 3.88, 18.8], [3.949, 9.32, 19.086], [6.242, 6.748, 20.539], [0.81, 4.211, 18.507], [4.329, 8.836, 17.18], [0.846, 7.237, 13.315], [9.523, 9.492, 20.363], [1.582, 9.42, 13.581], [5.435, 4.514, 16.076], [5.365, 3.18, 18.079], [7.534, 4.768, 13.608], [7.564, 4.879, 12.265], [8.36, 2.977, 15.862], [3.791, 3.209, 15.887], [1.718, 8.259, 16.148], [8.55, 4.21, 14.094], [4.035, 5.343, 21.045], [10.401, 6.147, 18.52], [5.862, 5.397, 19.086], [7.77, 0.574, 15.131], [1.206, 8.321, 13.452], [1.886, 3.325, 15.307], [1.58, 5.04, 16.512], [3.853, 1.48, 17.235]]}, "structure_after_r2SCAN": {"cell_angstrom": [10.5, 10.5, 30.0], "elements": "O Si O Si O O Si Si O Si O Si O O O O Si O O O O Si Si O O O Si O O O O O Si O O O O Si O O O O Si O O Si Si Si O O O Si O O Si O O O O O O Si Si O O O O O Si Si Si Si O Hf O O Hf O O O Hf Hf O O O Hf O Hf O Hf O O Hf O O O O Hf O O O O O Hf Hf O O Hf Hf O O Hf Hf O Hf O O Hf O O O O O O O O Hf O Hf O Hf O O O O O O Hf O O O Hf Hf Hf Tm O O Tm O Tm O C O Tm O O O O O O O C Tm O Tm", "tags": "001110000111110001010111100110010101011101101011111100110110000000000011112222222112121111212222121111112121222222222121111222211122121211112111111111111111111111111", "positions_angstrom": [[10.264, 2.8, 5.639], [2.263, 7.018, 7.184], [2.085, 4.129, 13.294], [7.686, 0.6, 12.262], [3.763, 7.192, 11.249], [3.798, 2.827, 8.429], [10.419, 5.594, 7.679], [8.931, 3.667, 6.148], [3.517, 6.931, 6.181], [4.892, 8.141, 11.983], [4.869, 1.372, 10.332], [3.937, 2.544, 9.962], [0.651, 3.086, 11.395], [6.343, 7.396, 11.906], [2.628, 7.058, 8.764], [5.298, 7.05, 8.005], [6.586, 6.3, 8.597], [7.953, 9.702, 13.014], [7.691, 7.498, 8.662], [8.704, 6.635, 10.828], [1.378, 5.684, 7.001], [8.272, 9.747, 14.658], [6.445, 1.483, 14.618], [9.184, 2.25, 10.009], [0.534, 0.448, 10.973], [4.754, 1.205, 6.487], [3.985, 2.627, 6.824], [7.233, 0.313, 10.699], [9.955, 1.438, 19.45], [5.816, 10.239, 8.458], [1.142, 0.468, 6.27], [2.148, 1.175, 15.721], [9.658, 3.0, 8.709], [5.003, 9.374, 10.889], [2.437, 2.69, 6.276], [6.653, 2.996, 15.104], [10.167, 6.987, 8.456], [7.207, 6.191, 11.328], [3.169, 3.413, 10.964], [6.482, 1.424, 12.953], [7.506, 3.908, 5.362], [1.444, 8.329, 10.728], [5.786, 10.496, 10.083], [3.308, 9.922, 7.58], [8.324, 2.242, 17.618], [5.055, 7.336, 6.417], [0.536, 9.552, 10.144], [9.058, 7.534, 9.528], [6.396, 5.612, 10.032], [9.077, 1.484, 12.368], [9.519, 8.995, 10.001], [1.842, 4.166, 11.755], [1.452, 8.335, 6.676], [1.031, 9.946, 8.676], [2.398, 7.018, 10.41], [10.69, 2.788, 17.004], [5.306, 8.948, 6.194], [1.75, 5.583, 10.902], [6.713, 5.606, 14.306], [5.923, 6.235, 5.552], [10.247, 4.506, 8.862], [1.723, 9.815, 7.254], [6.281, 4.722, 6.123], [6.855, 5.044, 7.612], [4.933, 3.802, 6.195], [8.547, 2.899, 7.531], [9.44, 5.187, 6.458], [0.447, 2.175, 8.124], [0.943, 2.064, 6.555], [4.836, 10.209, 7.152], [9.817, 1.636, 17.854], [10.168, 1.815, 11.242], [9.841, 9.538, 14.854], [2.786, 1.638, 20.428], [1.137, 6.755, 24.567], [1.132, 9.197, 24.628], [9.886, 2.809, 24.206], [2.882, 6.804, 22.608], [4.632, 6.754, 24.565], [2.884, 1.557, 22.624], [2.883, 8.05, 24.197], [2.487, 6.889, 17.267], [7.165, 8.798, 15.362], [9.883, 9.529, 22.815], [4.519, 10.727, 20.966], [6.386, 2.809, 24.206], [5.747, 0.712, 18.698], [6.356, 1.327, 20.494], [10.213, 10.639, 17.372], [2.657, 6.883, 20.496], [6.38, 6.808, 22.607], [4.72, 2.758, 20.693], [1.136, 5.392, 23.09], [2.884, 4.275, 22.809], [8.134, 9.197, 24.63], [1.134, 3.954, 24.625], [7.704, 2.857, 20.323], [9.883, 8.053, 24.198], [4.575, 8.562, 13.479], [5.468, 8.326, 20.102], [4.511, 6.884, 16.212], [7.849, 4.789, 16.823], [1.23, 2.999, 20.539], [10.05, 6.555, 20.203], [4.634, 10.644, 23.106], [0.805, 8.07, 20.608], [9.886, 6.805, 22.611], [0.962, 10.122, 15.922], [8.135, 10.645, 23.108], [6.385, 4.28, 22.811], [8.135, 1.512, 24.583], [2.884, 2.807, 24.206], [1.134, 10.644, 23.107], [9.888, 4.275, 22.807], [8.137, 5.391, 23.088], [1.137, 1.51, 24.583], [4.632, 9.195, 24.626], [9.806, 2.87, 20.855], [4.635, 1.509, 24.582], [9.701, 4.319, 19.336], [3.096, 5.585, 18.891], [8.264, 5.542, 21.006], [3.11, 3.01, 18.677], [6.385, 9.533, 22.819], [8.137, 3.954, 24.621], [6.384, 1.561, 22.624], [6.383, 8.051, 24.197], [2.926, 0.5, 18.779], [5.169, 8.695, 15.482], [8.04, 10.706, 21.012], [4.634, 5.391, 23.09], [2.883, 9.53, 22.815], [8.545, 7.948, 19.991], [9.885, 1.556, 22.625], [5.281, 0.596, 15.223], [8.132, 6.757, 24.561], [3.007, 8.102, 18.917], [4.577, 4.297, 19.472], [1.21, 5.528, 20.966], [1.237, 0.315, 21.057], [4.633, 3.952, 24.622], [7.689, 4.134, 18.704], [4.394, 9.623, 19.082], [6.781, 6.999, 20.526], [1.284, 4.285, 18.547], [4.488, 9.577, 17.052], [1.382, 7.194, 13.455], [9.978, 9.798, 20.344], [1.753, 9.484, 13.59], [5.65, 4.758, 16.129], [5.751, 3.491, 17.99], [7.632, 5.085, 13.652], [7.404, 4.929, 12.303], [8.697, 3.276, 15.755], [4.086, 3.346, 15.842], [1.85, 8.438, 16.202], [8.743, 4.65, 14.031], [4.499, 5.737, 20.999], [11.195, 6.471, 18.48], [6.346, 5.615, 19.122], [7.954, 0.85, 15.017], [1.566, 8.327, 13.544], [2.136, 3.372, 15.338], [1.891, 5.104, 16.52], [4.257, 1.547, 17.173]]}, "notes_on_the_results": {"known_limit": "Where our DFT code holds a lanthanide's 4f shell in the core, it uses pslibrary's PAW files with an added f projector. That projector was set by agreement with VASP, so a repeat in VASP isn't wholly independent. "}, "run_times": ["melt and quench of 2 cells with the learned potential PET-MAD, 64 runs (165 atoms): 2,733 to 6,020 s each on 4 vCPUs (AMD EPYC).", "r²SCAN relaxation in our DFT code, 126 runs (165 atoms): 150 to 1,183 s each on 16 vCPUs (AMD EPYC, Intel Xeon).", "HSE06 single point in our DFT code, 4 runs (165 atoms): 540 to 1,807 s each on 16 vCPUs (AMD EPYC, Intel Xeon)."]}